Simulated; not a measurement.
{"formula": "HfZrBi4", "space_group": "P2/m", "property": "relaxed structure and formation energy", "method": {"name": "r²SCAN+rVV10", "program": "our DFT code", "known_error": "On layered crystals in our tests, it missed measured formation enthalpies by 0.08 eV per atom and volumes by 1.9% on average. Its competing phases and elements may have used any of our builds. Put on one zero, their energies agreed within 0.13 meV per atom in nine of ten, but about one magnetic run in fifty ended in another state."}, "notes": ["A learned potential took the relaxation's first steps, and DFT finished it. No distortion of lower symmetry was looked for, except any that an order of spins or orbitals brings, so the crystal may be unstable against one.", "The values with spin–orbit coupling rest on a further run, with no atom moved. All the others leave it out. In our tests on six compounds, our DFT code and VASP differed by 0.01 eV per atom on average in the coupling's effect on the formation energy.", "The hull is built from a list of measured and predicted phases of these elements, in the same method. Most of those were relaxed by a learned potential and then loosely by DFT, which in a few left the potential's cell as it was.", "In our tests the cohesive energies of 22 transition metals missed by 0.4 eV per atom on average, and a compound carries its elements' errors in proportion.", "Without spin–orbit coupling, which lowers free atoms of Tl, Pb, Bi and Po, the cohesive energy is too high.", "The states at the Fermi level are averaged over about 0.1 eV.", "A label such as Bi1 counts that element's sites, in the structure's order."], "values": {"formation_energy_eV_per_atom": -0.152, "energy_above_hull_meV_per_atom": 147, "cohesive_energy_eV_per_atom": 3.96, "band_gap_eV": 0.0, "states_at_fermi_level_per_eV_per_atom": 0.36, "unenhanced_sommerfeld_coefficient_mJ_per_K2_per_mol_of_atoms": 0.85, "density_g_per_cm3": 10.7, "volume_Å3_per_atom": 28.61, "magnetic_order": "none", "formation_energy_with_spin_orbit_eV_per_atom": -0.138, "band_gap_with_spin_orbit_eV": 0.0, "states_at_fermi_level_with_spin_orbit_per_eV_per_atom": 0.38, "dimensions_of_bonding": 2, "is_polar": false, "nearest_neighbours_Å": {"Hf–Bi": 3.14, "Zr–Bi": 3.15}, "neighbours": {"Hf": "6 Bi (4 at 3.14 and 2 at 3.15 Å), 2 Hf at 3.35 Å and 4 Zr at 3.37 Å [cuboctahedron]", "Zr": "6 Bi (2 at 3.15 and 4 at 3.16 Å), 2 Zr at 3.35 Å and 4 Hf at 3.37 Å [cuboctahedron]", "Bi1": "1 Hf at 3.15 Å, 2 Zr at 3.16 Å and 6 Bi (4 at 3.35 and 2 at 3.39 Å)", "Bi2": "2 Hf at 3.14 Å, 1 Zr at 3.15 Å and 6 Bi (4 at 3.35 and 2 at 3.39 Å)"}, "lowest_mixture_of_other_formulas": [{"formula": "HfBi2", "space_group": "I4/mcm", "share_of_atoms": 0.5, "formation_energy_eV_per_atom": -0.211, "structure_is_from": "Alexandria"}, {"formula": "ZrBi2", "space_group": "Pnnm", "share_of_atoms": 0.5, "formation_energy_eV_per_atom": -0.387, "structure_is_from": "the Materials Project"}], "energy_above_that_mixture_meV_per_atom": 147}, "structure": {"cell": {"a": 5.847, "b": 3.352, "c": 8.969, "beta": 102.44}, "sites": [["Hf", "1a", 0, 0, 0], ["Zr", "1e", 0.5, 0.5, 0], ["Bi", "2m", 0.2367, 0, 0.7163], ["Bi", "2n", 0.2599, 0.5, 0.2825]], "relaxed_in": "r²SCAN+rVV10", "before_relaxation": {"source": "a calculated one from the Alexandria database", "space_group": "P2/m", "cell": {"a": 5.938, "b": 3.345, "c": 9.226, "beta": 101.83}, "sites": [["Hf", "1a", 0, 0, 0], ["Zr", "1e", 0.5, 0.5, 0], ["Bi", "2m", 0.2375, 0, 0.7214], ["Bi", "2n", 0.2602, 0.5, 0.2781]]}}, "notes_on_the_results": {"notes": ["The strongest bonds, judged by their lengths, form layers, and the shortest contact between those is Bi–Bi at 4.25 Å.", "The formation energy is relative to hcp Hf, ω-Zr (lower in r²SCAN+rVV10 than its usual form) and rhombohedral Bi.", "Another structure of this formula, one from OQMD in space group I422, lies 144 meV per atom below the crystal. That structure has a formation energy of −0.296 eV per atom and 26.1 Å³ per atom, and is listed with 6 atoms in its primitive cell. On its own mesh of k-points, that structure's gap is zero in r²SCAN+rVV10.", "No lower state came from starting with parallel or opposed spins."]}, "run_times": {"relaxation_and_ground_state": ["The learned potential PET-MAD, first guess at the structure, which DFT may not use (6 atoms): 10 s on 4 vCPUs (AMD EPYC).", "Our DFT code, r²SCAN+rVV10 single point, 8 runs (6 atoms): from 6 s (180 k-points, light settings) to 29 s (48 k-points, spin-polarised) on 4 vCPUs, summing to 2.5 min.", "Our DFT code, r²SCAN+rVV10 single point, 5 runs (12 atoms, spin-polarised, light settings): from 7 s (108 k-points) to 24 s (90 k-points) on 16 vCPUs, summing to 80 s.", "Our DFT code, r²SCAN+rVV10 relaxation, 2 runs (6 atoms): 23 s (192 k-points, 7 steps) and 44 s (540 k-points, 6 steps) on 16 vCPUs (Intel Xeon).", "Our DFT code, r²SCAN+rVV10 single point with band energies (6 atoms, 280 k-points, bands at 366 k-points): 18 s on 16 vCPUs (Intel Xeon).", "Our DFT code, r²SCAN+rVV10 single point with density of states (6 atoms, 120 k-points, 960-point k-mesh for the density of states): 7 s on 16 vCPUs (AMD EPYC).", "Our DFT code, r²SCAN+rVV10+SOC single point with density of states (6 atoms, 120 k-points, 960-point k-mesh for the density of states): 52 s on 16 vCPUs (Intel Xeon).", "Together these used 71 vCPU-minutes."]}}